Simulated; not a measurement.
{"formula": "BaCa2F6", "space_group": "C2/m", "property": "spin–orbit splittings at the band edges", "method": {"name": "r²SCAN with spin–orbit coupling", "program": "dft", "known_error": "In our tests on 11 semiconductors with no atom heavier than tellurium, r²SCAN's split-off energies were typically 5% under the measured ones (in Carrier and Wei, arXiv:cond-mat/0403409), while its gaps are usually too narrow, and its spin splittings have had only one test against measurement (Sakano et al., arXiv:1205.3005)."}, "notes": ["The bands, and so the gap, were made self-consistent with spin–orbit coupling, with no atom moved.", "The crystal has an inversion, which with time reversal keeps every level twofold, so no band's spins are split.", "The remaining notes are on the crystal's structure and ground state.", "The gap of a halide in r²SCAN is typically 25 to 35% too narrow, by our tests."], "structure": {"cell": {"a": 11.56, "b": 4.328, "c": 7.961, "beta": 119.57}, "sites": [["Ba", "2a", 0, 0, 0], ["Ca", "4i", 0.1757, 0, 0.6037], ["F", "4i", 0.0165, 0, 0.6836], ["F", "4i", 0.2668, 0, 0.3993], ["F", "4i", 0.3519, 0, 0.8931]], "relaxed_in": "r²SCAN", "starting_structure": "a calculated one from the Alexandria database"}, "values": {"r²SCAN_gap_without_the_coupling_eV": 7.05, "r²SCAN_gap_with_the_coupling_eV": 7.03, "valence_top_at": "Γ", "conduction_bottom_at": "Γ", "valence_spin_splitting_meV": 0, "valence_spin_splitting_coefficient_α_eV_Å": 0, "conduction_spin_splitting_meV": 0, "conduction_spin_splitting_coefficient_α_eV_Å": 0}, "ground_state": {"method": "r²SCAN", "program": "dft", "energy_above_hull_meV_per_atom": 98, "magnetic_order": "none"}, "notes_on_the_results": {"notes": ["Without the coupling, neither edge is a threefold level that lies clear of the other bands, so no split-off energy is given."]}, "run_times": {"this_property": ["r²SCAN+SOC single point with band energies (9 atoms, 60 k-points, with a search for the band edges over many further k-points): 13 s on 16 vCPUs (AMD EPYC)."]}}